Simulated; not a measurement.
{"formula": "Ga2SbP", "space_group": "I-42d", "property": "point defect", "of": {"defect": "Sb vacancy"}, "method": {"name": "DD-RSH-CAM supercell at one k-point, with the atoms held where r²SCAN left them after a search in PBEsol, and corrected for its size", "program": "Our DFT code for the hybrid's energies, with VASP 6.6.1 for the search and the defect's orbitals, our DFT code for the band gap and the permittivities, and pydefect 0.10.1 for the correction", "known_error": "Seven anion vacancies' levels were 0.2 eV from measured ones on average. Those checks against measurement, and any on this hybrid's levels in the notes, took its energies from VASP, and weren't repeated with our DFT code's, which are used here."}, "notes": ["Only the nearest neighbours are listed, so longer bonds may be left out.", "The remaining notes are on the crystal's structure and ground state.", "The gap in r²SCAN is typically 20 to 30% too narrow, by our tests.", "With spin–orbit coupling a gap in r²SCAN is usually too narrow, so it needn't be nearer the real one than the gap without."], "caution": "Some of these results are doubtful; see the notes after them.", "structure": {"cell": {"a": 5.795, "c": 11.494}, "sites": [["Ga", "8d", 0.2872, 0.25, 0.125], ["Sb", "4a", 0, 0, 0], ["P", "4b", 0, 0, 0.5]], "relaxed_in": "r²SCAN", "starting_structure": "a calculated one from the Alexandria database"}, "values": {"host_band_gap_eV": 1.63, "stable_charges": [1, -1, -2, -3], "further_charges_may_be_stable": true, "transition_levels": [{"charges": "+1/-1", "above_valence_band_eV": null, "below_conduction_band_eV": null}, {"charges": "-1/-2", "above_valence_band_eV": null, "below_conduction_band_eV": null}, {"charges": "-2/-3", "above_valence_band_eV": null, "below_conduction_band_eV": null}]}, "ground_state": {"method": "r²SCAN", "program": "our DFT code", "energy_above_hull_meV_per_atom": 37, "magnetic_order": "none"}, "notes_on_the_results": {"notes": ["Charges from +3 to −3 were calculated, in a supercell of 48 atoms whose images lie 10.8 Å apart. There, at one mean-value k-point, away from Γ, VASP relaxed 20 defect structures with PBEsol, and then, with r²SCAN, the best at each charge that the defect held. A relaxation stops, often at its first step in the second functional, once it is predicted to gain under 4 meV more in the first or 8 meV in the second, and that gain is counted. One that runs out of steps may have up to 50 meV left. The size correction (after Kumagai and Oba) uses a static permittivity of 14.0.", "VASP then ran DD-RSH-CAM on seven of the defect's structures and on the perfect cell, with the atoms held. Those are the states that were stable in r²SCAN or might become so, and the hybrid hasn't tested any other charge. The valence-band top is the perfect cell's highest level, moved by r²SCAN's step from its k-point to the true top, and the gap of 1.6 eV is DD-RSH-CAM's by our DFT code. These values leave out spin–orbit coupling, which narrows the ground state's gap by 0.10 eV. DD-RSH-CAM's share of exact exchange falls from 100% at short range to 8% at long range, which is the inverse of the crystal's electronic permittivity, and is half way between at 0.4 Å. Our DFT code then ran each of VASP's DD-RSH-CAM supercells again, with its own PAW files, starting from VASP's spins, and sought no other spin. The hybrid's energies and forces, the potentials for its size corrections and the perfect cell's levels are all our DFT code's. VASP's runs give only the shapes and heights of the defect's orbitals, which decide whether a state counts, and the atoms' shares of the spin.", "As the Fermi level rises through the gap, the defect's charge goes from +1 to −1, then −2, then −3.", "At a charge of +1, its 4 nearest Ga (at first 2.63 Å away) move by up to 0.4 Å outwards and 0.6 Å inwards. At a charge of −1, one Ga atom nearby moves 1.1 Å towards the site, and then has 2 P at 2.55 to 2.84 Å, 2 Ga at 2.79 to 2.83 Å and 1 Sb at 2.92 Å, while one other Ga atom moves 0.6 Å towards the site. At a charge of −2, with one unpaired electron and 56% of the atoms' spin on two Ga and two P, its 4 nearest Ga (at first 2.63 Å away) move about 0.6 Å inwards. At a charge of −3, its 4 nearest Ga (at first 2.63 Å away) move about 0.7 Å inwards.", "The charge −2 is stable by only 0.01 eV, which is within this method's error, so it may not be stable at all.", "Separate calculations, on this crystal or similar ones, suggest that, at a charge of +1, 0, −1, −2 or −3, the vacancy may have a lower structure than this search found, in which an atom of another element has left its own site for the empty one. So the values that this is estimated to change most aren't given, and others may be off by some tenths of an eV. The other values and notes are for the structures that were found, which may persist behind a barrier that wasn't calculated."]}, "run_times": {"this_property": ["Our DFT code, r²SCAN DFPT permittivity and Born charges with their ground state (8 atoms, 147 k-points, 9×9×9 k-mesh for the density and further k-points of its own for the field's response): 57 s on 16 vCPUs (AMD EPYC).", "Our DFT code, RPA@r²SCAN dielectric matrix at one q-point with its ground state (8 atoms, 4 k-points, 805 empty bands, 150 eV screening cutoff): 17 s on 16 vCPUs (Intel Xeon).", "Our DFT code, DD-RSH-CAM single point (8 atoms, 75 k-points): 33 s on 16 vCPUs (Intel Xeon).", "Our DFT code, DD-RSH-CAM's screened stand-in single point with band energies (8 atoms, 75 k-points, bands at 3 k-points): 66 s on 16 vCPUs (Intel Xeon).", "Our DFT code, r²SCAN single point (8 atoms, 75 k-points): 10 s on 4 vCPUs (Intel Xeon Platinum 8259CL).", "Our DFT code, HSE06 single point with band energies (8 atoms, 75 k-points, bands at 3 k-points): 62 s on 16 vCPUs (Intel Xeon).", "Our DFT code, r²SCAN single point with band energies (8 atoms, 5×5×5 k-mesh, bands at 4 k-points): 13 s on 4 vCPUs (Intel Xeon Platinum 8259CL).", "Our DFT code, r²SCAN DFPT Γ-point phonons, permittivity and Born charges with their ground state (8 atoms, 147 k-points, 9×9×9 k-mesh for the density and further k-points of its own for the field's response): 66 s on 16 vCPUs (AMD EPYC).", "pydefect, finite-size charge corrections, 36 runs: 2 to 5 s each on 4 vCPUs, summing to 99 s.", "Our DFT code, DD-RSH-CAM single point of a supercell, 8 runs (1 k-point): from 53 s (47 atoms) to 5.1 min (47 atoms, spin-polarised) on 4 vCPUs (Intel Xeon), summing to 23 min.", "Its runs, timed or not, include those on the perfect crystal, and the semilocal search for the defect's structures."]}}